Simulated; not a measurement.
{"formula": "LiEuPSe4", "space_group": "Ama2", "property": "electric field gradients and quadrupole couplings", "method": {"name": "r²SCAN+rVV10", "program": "dft", "known_error": "In our tests on 74 crystals, none a known magnet or with a U, 83 quadrupole couplings lay typically 10% from the measured ones, but small ones can be far off, and in four salts with nearly degenerate d orbitals Fe's Mössbauer splittings were mostly 1.6 to 3 times too large."}, "notes": ["The gradients are for atoms at rest. Vzz is the tensor's principal value of largest size. A coupling is the size of eQVzz/h, for the isotope's tabulated quadrupole moment Q (Stone, IAEA, INDC(NDS)-0833, 2021). A site's number counts its element's sites in the structure's order.", "Spin–orbit coupling is left out, which can move the gradients at and beside Eu. In our tests it moved some heavy elements' by next to nothing, and Bi's in Bi₂Se₃ by over half.", "We haven't compared a gradient at Eu with measurement, so the known error doesn't cover it.", "The gradients are those of the magnetic state, whose order, uneven filling of the orbitals or slight distortion can give a site a gradient or an asymmetry that the structure's symmetry forbids. Where it makes a site's atoms differ, the largest is given. An NQR line leaves out the hyperfine field of that order, which would split it.", "The remaining notes are on the crystal's structure and ground state.", "A real form can lie above another if it is made at high pressure or temperature. DFT can also misrank two forms, as r²SCAN puts rutile above anatase, and hcp Co above bcc.", "r²SCAN can make the volume of a compound of divalent Eu 5% too small.", "r²SCAN puts europium's filled 4f states too high, so the real gap may be much wider than r²SCAN's.", "r²SCAN+rVV10 can choose the wrong magnetic order, or give one to a crystal that really has none."], "caution": "The crystal's structure or ground state is in some doubt; see the notes after the results.", "structure": {"cell": {"a": 9.756, "b": 9.84, "c": 7.331}, "sites": [["Li", "4a", 0, 0, 0], ["Eu", "4a", 0, 0, 0.4737], ["P", "4b", 0.25, 0.2097, 0.9842], ["Se", "4b", 0.25, 0.0231, 0.1605], ["Se", "4b", 0.25, 0.3909, 0.1619], ["Se", "8c", 0.0594, 0.209, 0.8175]], "relaxed_in": "r²SCAN+rVV10", "starting_structure": "a calculated one from the Materials Project"}, "values": {"sites": {"Li": {"Vzz_1e21_V_per_m2": -0.094, "asymmetry": 0.48, "Vzz_axis": "at 33° to its shortest bond (to Se)", "isotope": "7Li", "quadrupole_coupling_size_MHz": 0.091, "highest_NQR_line_MHz": 0.047}, "Eu": {"Vzz_1e21_V_per_m2": -10.9, "asymmetry": 0.14, "isotope": "151Eu", "quadrupole_coupling_size_MHz": 237, "highest_NQR_line_MHz": 70.9}, "P": {"Vzz_1e21_V_per_m2": 0.78, "asymmetry": 0.43}, "Se1": {"Vzz_1e21_V_per_m2": 43.6, "asymmetry": 0.29}, "Se2": {"Vzz_1e21_V_per_m2": 45.2, "asymmetry": 0.11}, "Se3": {"Vzz_1e21_V_per_m2": 46.8, "asymmetry": 0.18}}}, "ground_state": {"method": "r²SCAN+rVV10", "program": "dft", "energy_above_hull_meV_per_atom": 70, "magnetic_order": "antiferromagnetic"}, "notes_on_the_results": {"notes": ["The remaining notes are on the crystal's structure and ground state.", "Another structure of this formula, one built by analogy with a form of LiEuPS₄, in space group I4_1/acd, lies 42 meV per atom below the crystal."]}, "run_times": {"this_property": ["r²SCAN+rVV10 single point with electric field gradients (28 atoms, 128 k-points, spin-polarised): 2.2 min on 16 vCPUs (AMD EPYC)."]}}